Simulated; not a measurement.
{"material": "A free film of tetragonal (P4₂/nmc) Hf0.5Zr0.5O2 with (110) faces, 3 layers of cations thick, at its crystal's own lattice, bare", "series": ["A free film of tetragonal (P4₂/nmc) Hf0.5Zr0.5O2 with (110) faces, at its crystal's own lattice, bare. What changes is the thickness.", "A free film of a compound in the phase tetragonal (P4₂/nmc) with (110) faces, 3 layers of cations thick, at its crystal's own lattice, bare. What changes is the compound.", "A free film of Hf0.5Zr0.5O2 with faces that come from the fluorite cube's {100}, 3 layers of cations thick, at its crystal's own lattice, bare. What changes is the phase and its face."], "method": "Plane-wave PAW DFT in VASP 6.6.1, with static nuclei and a 600 eV cutoff, on a neutral periodic film of Hf3Zr3O12 with 14 Å of vacuum and a dipole correction. It was cut from the crystal's r²SCAN+rVV10 structure (indexed on a cell of 3.580, 3.580 and 5.181 Å at 90.0°, 90.0° and 90.0°), with a face of 5.062 × 5.181 Å at 90.0°. Hf and Zr fill alternate planes, which cross the film. Energies are on a 2×2 k-mesh that is shifted off Γ. Levels are on a 2×2 one with Γ, which can miss a band's edge, and so are HSE06's energies, as differences from r²SCAN+rVV10's. One-shot HSE06 is HSE06's energy and levels on r²SCAN+rVV10's orbitals, without self-consistency. There is no vibrational energy, substrate or electrode. The learned potential PET-MAD, with an electrostatic term of ours, relaxed 149 arrangements of a face on 1 cut between the layers of cations, with the inside held, and then 25 whole films. It also relaxed 5 starts made from the forms that like films take at another thickness or strain, in a smaller cell or in a like compound, or from its own with Hf and Zr exchanged. With steps from PET-MAD, r²SCAN+rVV10 relaxed 2 structures, and this is the lowest. The others ended +0.01 eV from it. One that only DFT keeps may have little or no barrier against leaving its phase. No larger cell was searched, and no other phase unless this film or a like one fell into it. Every atom was free, with no symmetry. The other functionals' values are single points on that structure and on its crystal's. By our own marks, a film keeps its phase if at most a twentieth of its middle layers' bonds break, as few are new, and as vectors they lie within 0.3 Å of the crystal's on average, and keep 40% of the differences between their lengths. A bond that moves by over 1.2 Å counts as broken.", "known_errors": ["r²SCAN+rVV10's bare surface energies, as means over Wulff shapes, against 17 measured on oxides, nearly all by calorimetry on powders: 28% off on average (our mark is 25%), and 7 are too large in size; the changes between them are 79% off (mark 50%), and 37 of 49 go the right way. This missed our marks. The measurements disagree too: monoclinic ZrO2 has 3.45 J/m² by its heat of solution (Radha et al., 2009), and 1.93 by that of adsorbing water (Drazin and Castro, 2015).", "r²SCAN+rVV10's shifts of the outer atoms, against 18 from diffraction on TiO2, Al2O3, MgO and ZnO: 64% off on average (our mark is 40%), and 12 are too large in size; 16 of 18 have the right sign. This missed our marks.", "The crystals' ionisation energies in HSE06, one-shot or self-consistent, against 9 from photoemission on oxides and GaN: 7% off on average (our mark is 10%), and 3 are too large in size; the changes between them are 71% off (mark 50%), and 24 of 27 go the right way. This missed our marks.", "A search with twice the effort, from another seed, found a lower form, by over 0.02 J/m², in 0 of 40 bare films that keep their phase. The largest gain was 0.00 J/m², or 0% of their mean surface energy.", "The records give the forms so found, but a film with no such start may have missed as much.", "In PBEsol, Quantum ESPRESSO's energies for each area differ from VASP's by 1.1% on average, in 82 of our bare films.", "On average over the 306 of our bare Hf0.5Zr0.5O2 films that had both, one-shot HSE06 differs from self-consistent HSE06 by 0.2% in the energy for each area, +0.05 eV (+0.6%) in the ionisation energy and +0.13 eV (+2.4%) in the gap."], "doubts": ["Some of these results are doubtful; see the notes after them."], "thickness_at_the_crystal's_density_nm": 0.76, "r²SCAN+rVV10_phase": "Of the 32 bonds that its middle has as cut, it has broken 8, and it has made 0 new. As vectors they lie 0.67 Å from the crystal's, and have 3% of the differences between their lengths. The coordination there is 5.5. So it has left its phase, as it was cut. Of the compound's crystals that we calculated, each turned and strained to fit, the nearest to its middle is tetragonal (P4₂/nmc), with the atoms a root-mean-square 0.24 Å off, and the next is polar orthorhombic (Pca2₁), at 0.43 Å. That is no close fit.", "energies": {"about": "The film's energy over that of its crystal, for the area of its two faces, so it's their mean.", "excess_energy_J_per_m2": {"r²SCAN+rVV10": 1.652, "r²SCAN": 1.368, "PBEsol": 1.329, "LDA": 1.653, "one-shot HSE06": 1.194, "HSE06": 1.194, "spread_as_percent_of_the_main_value": 28}, "the_compound's_usual_phase": "monoclinic (P2₁/c)", "the_film's_energy_over_that_phase's_crystal_meV_per_cation": {"r²SCAN+rVV10": 996.2, "r²SCAN": 860.7, "PBEsol": 832.1, "LDA": 986.6, "one-shot HSE06": 777.7, "HSE06": 776.5}, "its_own_crystal's_part_of_that_meV_per_cation": {"r²SCAN+rVV10": 94.9, "r²SCAN": 114.1, "PBEsol": 106.6, "LDA": 84.7, "one-shot HSE06": 125.9, "HSE06": 124.8}}, "r²SCAN+rVV10_stress": {"about": "The film's stress beyond its crystal's, as the mean of its two faces. It's positive where a face would shrink, and x is along the cell's first axis.", "excess_stress_N_per_m": {"xx": 0.72, "yy": 1.6, "xy": 0.03}}, "levels_eV": {"the_top's_vacuum_over_the_bottom's": {"r²SCAN+rVV10": 0.01, "r²SCAN": 0.01, "PBEsol": 0.01, "LDA": 0.01, "HSE06": 0.01}, "about_the_edges": "Against the vacuum beside each face. The film's own edges are its last filled and first empty levels, wherever in the film they lie.", "the_film's_own_edges": {"r²SCAN+rVV10": {"top": {"ionisation_energy": 7.55, "electron_affinity": 3.17}, "bottom": {"ionisation_energy": 7.54, "electron_affinity": 3.16}, "gap": 4.37}, "one-shot HSE06": {"top": {"ionisation_energy": 8.32, "electron_affinity": 2.71}, "bottom": {"ionisation_energy": 8.31, "electron_affinity": 2.7}, "gap": 5.61}, "HSE06": {"top": {"ionisation_energy": 8.27, "electron_affinity": 2.78}, "bottom": {"ionisation_energy": 8.26, "electron_affinity": 2.77}, "gap": 5.49}}}, "r²SCAN+rVV10_structure": {"about": "Coordinations are Hoppe's effective ones, with their weighted bond lengths. An anion's charge is Bader's, with its hydrogens'. A face's anions are those down to 1.2 Å under its outer layer of cations.", "space_group_within_0.05_A": "P2", "its_cut_leaves_two_like_faces": true, "the_crystal": {"coordination": 6.7, "bond_A": 2.15, "bader_charge_e": 2.68, "anions": ["8 O on 4 cations at 2.22 Å, -1.34 e"]}, "layers_of_cations_from_the_top": {"coordination": [4.7, 5.5, 4.7], "bond_A": [2.037, 2.07, 2.037], "bader_charge_e": [2.59, 2.64, 2.59]}, "spacings_between_them_A": [2.717, 2.717], "their_changes_from_the_crystal's_percent": [7.3, 7.4], "each_face's_anions_and_any_foreign_ones_inside": {"top": ["2 O on 2 cations at 2.02 Å, -1.27 e", "2 O on 3 cations at 2.10 Å, -1.32 e"], "bottom": ["2 O on 2 cations at 2.02 Å, -1.27 e", "2 O on 3 cations at 2.10 Å, -1.32 e"]}, "cell_A": [[5.062, 0.0, 0.0], [0.0, 5.181, 0.0], [0.0, 0.0, 21.2]], "fractional_positions": {"O": "0.7226 0.1494 0.6704; 0.2179 0.6450 0.6697; 0.2445 0.1734 0.5881; 0.7453 0.6741 0.5870; 0.7818 0.2214 0.5421; 0.2832 0.7185 0.5412; 0.2834 0.2798 0.4588; 0.7818 0.7771 0.4579; 0.7453 0.3244 0.4130; 0.2444 0.8251 0.4119; 0.2178 0.3534 0.3304; 0.7224 0.8490 0.3296", "Zr": "0.4631 0.8917 0.6290; 0.0688 0.9992 0.5000; 0.4631 0.1068 0.3710", "Hf": "0.9618 0.3916 0.6273; 0.5695 0.4992 0.5000; 0.9617 0.6069 0.3726"}}, "notes_on_the_results": {"doubts": ["This film has left the phase that it was cut from, so its values are those of what it became, and its energy for each area isn't that phase's surface energy. "]}, "run_times": ["a crystal's r²SCAN+rVV10 relaxation in VASP, with steps from PET-MAD, 5 runs (12 to 24 atoms): 246 to 776 s each on 16 vCPUs (AMD EPYC, Intel Xeon).", "a search of the faces with the learned potential PET-MAD, 2 runs (18 atoms): 136 to 383 s each on 16 vCPUs (AMD EPYC).", "a film's r²SCAN+rVV10 relaxation in VASP, with steps from PET-MAD, 2 runs (18 atoms): 366 to 1,761 s each on 8 vCPUs (AMD EPYC).", "relaxations with the learned potential PET-MAD, 2 runs (18 atoms): 49 to 53 s each on 8 vCPUs (AMD EPYC, Intel Xeon).", "a film's single points in VASP, in r²SCAN+rVV10, r²SCAN, PBEsol and the LDA, with Bader's charges by critic2 (18 atoms): 452 s on 8 vCPUs (AMD EPYC).", "a film's one-shot HSE06 single point in VASP, after one in r²SCAN+rVV10 (18 atoms): 127 s on 16 vCPUs (Intel Xeon).", "a film's HSE06 single point in VASP, after one in r²SCAN+rVV10 (18 atoms): 666 s on 16 vCPUs (AMD EPYC).", "a crystal's single points in VASP, in r²SCAN+rVV10, r²SCAN, PBEsol and the LDA, with Bader's charges by critic2 (12 atoms): 136 s on 8 vCPUs (Intel Xeon).", "a crystal's one-shot HSE06 single point in VASP, after one in r²SCAN+rVV10, 3 runs (12 atoms): 97 to 210 s each on 8 vCPUs (AMD EPYC).", "a crystal's HSE06 single point in VASP, after one in r²SCAN+rVV10 (12 atoms): 750 s on 16 vCPUs (AMD EPYC).", "a crystal's single points in VASP, in r²SCAN+rVV10, r²SCAN, PBEsol and the LDA, with Bader's charges by critic2, 2 runs (12 atoms): 192 to 322 s each on 16 vCPUs (AMD EPYC).", "a crystal's HSE06 single point in VASP, after one in r²SCAN+rVV10, 2 runs (12 atoms): 929 to 1,123 s each on 32 vCPUs (AMD EPYC)."]}